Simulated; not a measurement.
{"formula": "RuBr3", "space_group": "P6_3/mcm", "property": "optical response and colour of a metal", "method": {"name": "r²SCAN+rVV10", "program": "dft", "known_error": "In our tests on 21 metals, its reflectance near 633 nm missed the measured one by 4 percentage points in the median, but by 19 to 28 in copper, TiN and AuAl₂, and in an earlier test by 38 in VN."}, "notes": ["The spectrum is that of independent particles, without local fields or spin–orbit coupling. The free electrons' damping isn't calculated, but taken as 0.1 eV. The transitions between bands are smeared by 0.1 eV, and their lifetimes, which would smooth peaks and dips, are left out.", "A reflectance is a flat surface's at normal incidence, and the colour is that of its mirror reflection in daylight. They and ε are means over polarisations. The film is free-standing and has that mean ε, and the sunlight is AM1.5G. The sphere is far smaller than the wavelength, and a value for a range is a mean over photon energy. The dip is the lowest clear local minimum from 390 to 750 nm, and its place is only rough.", "The lowest plasmon is taken as the first energy at which ε₁ rises through zero with an ε₂ under 2, or under 5 if that zero is sharp. The strongest peak of energy loss can lie far higher.", "The remaining notes are on the crystal's structure and ground state.", "A measured crystal that otherwise matches it is reported with a distortion to a lower symmetry, which the calculated one lacks.", "Without a U, r²SCAN+rVV10 can turn an insulating oxide or halide with moments into a metal.", "r²SCAN+rVV10 can give a metal moments that are too large, or that the real one lacks, and can choose the wrong order."], "values": {"unscreened_plasma_energy_of_free_electrons_eV": 1.97, "least_unscreened_plasma_energy_over_polarisations_eV": 0.88, "polarisation_of_plasmon_and_onset": "along c", "lowest_plasmon_eV": 1.25, "interband_onset_eV": null, "width_of_clear_window_above_plasmon_eV": 0.59, "reflectance_percent": {"450 nm": 31, "550 nm": 27, "633 nm": 25, "650 nm": 24}, "permittivity_at_633_nm": {"ε1": 8.6, "ε2": 2.6}, "dip_in_reflectance": {"wavelength_nm": 390, "reflectance_percent": 16}, "interband_ε2": {"0.5 eV": 2.8, "0.75 eV": 0.84, "1 eV": 0.36, "1.25 eV": 0.41, "1.5 eV": 1.2, "2 eV": 3.1, "3 eV": 3.5, "5 eV": 5.6}, "colour_CIELAB": {"L*": 59, "a*": -1, "b*": -2, "C*": 2}, "sunlight_absorbed_by_an_opaque_piece_percent": 74, "daylight_through_a_10_nm_film_percent": 59, "width_of_hyperbolic_range_eV": 0.54, "absorption_of_a_small_sphere_in_water_um2_per_um3": {"400 to 700 nm": 12, "700 to 1350 nm": 6.1}, "mean_interband_ε2_from_800_to_2500_nm": 0.81}, "structure": {"cell": {"a": 6.435, "c": 5.809}, "sites": [["Ru", "2b", 0, 0, 0], ["Br", "6g", 0.3154, 0, 0.25]], "relaxed_in": "r²SCAN+rVV10", "starting_structure": "a calculated one from the Materials Project"}, "ground_state": {"method": "r²SCAN+rVV10", "program": "dft", "energy_above_hull_meV_per_atom": 0, "magnetic_order": "ferromagnetic"}, "notes_on_the_results": {"notes": ["The free electrons' plasma energy is 1.97 eV (0.9 across c and 3.2 along c). The plasmon is given for light polarised along c, where the crystal conducts best. With the transitions between bands, the lowest plasmon lies at 1.25 eV, where that polarisation's ε₁ rises through zero and ε₂, with the free electrons' part, is 0.94. By axis, the lowest plasmons are: 0.57 eV (a zero at 0.15 eV is too damped) across c and 1.25 eV along c.", "Up to 8 eV, the mean ε₂ of the transitions between bands has local peaks of 7.6 at 2.7 eV, 7.2 at 4.3 eV and 5.0 at 5.9 eV. For light polarised along c, the ε₂ of the transitions between bands is already over 1 at 0.3 eV, the lowest energy that is looked at, so no onset is given. But it falls under 1 higher up. Counting only energies below 5 eV, it stays there longest from 0.89 eV, and that stretch ends at 1.84 eV. It stays under 1 from the plasmon up to 1.84 eV, which is a clear window of 0.59 eV.", "At 633 nm, depending on the polarisation, it reflects 27% across c and 22% along c, a contrast of 5 points.", "Between 0.5 and 5 eV, a small sphere of it in water absorbs with its most prominent peak at 1.06 eV, where its cross-section for each volume is 27 μm² per μm³ and ε is −3.3 + 1.4i for the polarisation that absorbs most. By 5 eV that cross-section has risen further, to 37. The sphere's plasmon needs ε₁ near −3.5 and a small ε₂.", "From 0.63 eV to 1.17 eV the crystal is hyperbolic: ε₁ is negative for one polarisation and positive for another, and in both larger in size than ε₂. The loss matters least at 0.73 eV, where ε is 2.9 + 0.78i across c and −15 + 4.1i along c. Its lower end is set by the positive ε₁, and just beyond it ε is 1.2 + 1.3i across c. Its upper end is set by the negative ε₁, and just beyond it ε is −1.0 + 1.0i along c.", "These are the figures of the magnetic order that is given, and can change much with that order. The plasma energy and colour can be far off if the moments are false. Local fields would change ε most for light polarised perpendicular to its chains. Its free electrons move almost only along one direction. Such a metal often opens a gap by a Peierls distortion, which needs a larger cell or less symmetry than the relaxation allows."]}, "run_times": {"this_property": ["r²SCAN+rVV10 single point with independent-particle optics (8 atoms, 576 k-points, 68 empty bands, spin-polarised): 4.5 min on 16 vCPUs (AMD EPYC)."]}}